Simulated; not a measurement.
{"formula": "ZrTaSe4", "space_group": "P2/m", "property": "orbital make-up of the electronic states", "method": {"name": "r²SCAN+rVV10, with Löwdin's projections of the states", "program": "our DFT code", "known_error": "In our tests on 61 crystals, our DFT code and VASP agreed within 0.05 eV on a centre and 1 point on a share nine times in ten, but another choice of orbitals often changes a share by 10 to 60% of itself, and typically moves a centre by 0.1 eV, or by 0.3 for an early metal's d and 0.7 for a metal's p."}, "notes": ["Our DFT code projects the states on free atoms' orbitals, made orthogonal by Löwdin's method, and our own script averages over energy, so counts and shares are approximate.", "A shell's centre is the mean energy of the middle 80% of its filled states, over all its element's atoms, and its marks are the means around their 10% and 90% points. Its count includes its share of the bonds, so a formally empty shell has one too.", "Energies are from the Fermi level, and states are counted down to −17 eV. A shell may have gaps between its marks, so its centre is a mean and needn't be a level. Weight in a distant band can pull a mark far out, and the centre too.", "Densities of states are of both spins, and are converged to about 5%, except beside narrow peaks and in dips. Those at the Fermi level are averaged over about 0.1 eV, so beside a steep edge they take in its tail.", "The rest of the states lies in shells that aren't named, such as most elements' outer s, or in no orbital, as between the atoms. Most metals' empty p shells aren't projected on, so their neighbours' counts and shares take in part of that weight.", "These states are calculated without spin–orbit coupling, which would split Se 4p and Ta 5d."], "structure": {"cell": {"a": 6.3, "b": 3.617, "c": 6.228, "beta": 90.15}, "sites": [["Zr", "1a", 0, 0, 0], ["Ta", "1e", 0.5, 0.5, 0], ["Se", "2m", 0.3425, 0, 0.2562], ["Se", "2n", 0.1768, 0.5, 0.7394]], "relaxed_in": "r²SCAN+rVV10", "starting_structure": "a calculated one, made by putting other elements into a structure from the Materials Project or the Crystallography Open Database and relaxing it with the learned potential PET-OMat"}, "values": {"filled_shells": {"Zr 4d": {"electrons_per_atom": 2.8, "centre_eV": null, "lower_mark_eV": null, "upper_mark_eV": -1.2}, "Ta 5d": {"electrons_per_atom": 3.7, "centre_eV": null, "lower_mark_eV": null, "upper_mark_eV": -0.7}, "Se 4p": {"electrons_per_atom": 4.4, "centre_eV": -3.51, "lower_mark_eV": -5.3, "upper_mark_eV": -1.8}}, "states_at_the_fermi_level_per_eV_per_atom": 0.35, "mean_states_per_eV_per_atom_in_ranges_from_the_fermi_level": {"−1.5 to 0 eV": 0.21, "−0.3 to 0 eV": 0.34, "0 to 0.3 eV": 0.43, "0 to 1.5 eV": 0.54}, "shares_at_the_fermi_level_percent": {"Ta 5d": 46, "Zr 4d": 25, "Se 4p": 24, "the rest": 5}, "states_at_the_fermi_level_per_eV_per_atom_of_its_element": {"Zr 4d": 0.52, "Ta 5d": 0.98, "Se 4p": 0.13}}, "ground_state": {"method": "r²SCAN+rVV10", "program": "our DFT code", "energy_above_hull_meV_per_atom": 38, "magnetic_order": "none"}, "notes_on_the_results": {"notes": ["Part of Zr 4d lies far down, among the s bands, which pull its lower mark down to −9.8 eV, and can pull its centre too, which comes out at −3.69 eV, so neither is given as a value.", "Part of Ta 5d lies far down, among the s bands, which pull its lower mark down to −9.2 eV, and can pull its centre too, which comes out at −3.73 eV, so neither is given as a value.", "Within 1.5 eV of the Fermi level the density of states, per eV and atom and averaged over about 0.1 eV, is highest (0.84) at +0.55 eV. It stays above half of that from +0.12 to +0.78 eV. Within 1.5 eV of the Fermi level it is lowest (0.068) at −0.70 eV."]}, "run_times": {"this_property": ["Our DFT code, r²SCAN+rVV10 single point with density of states (6 atoms, 360 k-points, 2,178-point k-mesh for the density of states): 22 s on 16 vCPUs (AMD EPYC)."]}}